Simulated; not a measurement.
{"material": "amorphous SiO₂/largely crystalline HfO₂ with an oxide layer of 75% Sn and 25% Sr", "family": "dipole layers between amorphous silica and largely crystalline hafnia", "design": {"dopant": "Sr", "codopant": "Sn", "share": 75}, "added_cations_1e14_per_cm2": {"Sn": 5.44, "Sr": 1.81}, "method": "Learned potentials made this structure. NEP89 quenched the two films, and PET-MAD relaxed them, and then, with every mass set to 25 u, melted the middle of the stack at 5000 K, held it at 3200 K for 4.5 ps, cooled it to 1400 K in 9 ps and then to 100 K, and relaxed it. r²SCAN at 500 eV (PAW, Γ point, dipole correction) then relaxed it for up to 12 steps, towards 0.12 eV/Å. Atoms tagged 0 stayed where the potentials put them, and those tagged 2 moved as one body. The undoped stacks' and crystalline oxides' values were calculated beforehand in the DFT code, with the same PAW files. A threshold shift is the vacuum step of a blank, which is the same stack with a layer of HfO₂, less this stack's.", "check_against_measurements": "This method missed its check: for six elements, differences between mean shifts were 0.32 V off, where 0.25 was allowed and predicting no change gives 0.44. That supports a large change's direction, and not its size. The other quantities are unchecked. No measured shift was compared for Sn. Measured with Sr alone, in other stacks: the most negative of five caps of unknown dose (Kirsch et al., Applied Physics Letters, 2008), whose shifts were 0.25 to 0.6 V in size (Sivasubramani et al., VLSI Symposium 2007).", "limits": "There is no silicon channel, gate metal or fixed charge, and the layer was put at the interface by hand. The potentials have no explicit long-range electrostatics. PET-MAD's energies favour large dipoles more than r²SCAN's do, so it probably exaggerates differences between layers. The slab's free faces can set its gap. The melt's height is fixed by an assumed volume for each oxide, which the added thickness mostly repeats.", "note": "This is one small glass. Its step scatters from glass to glass by 0.6 to 1.2 V, depending on the layer, so only the mean of many is a prediction. A state's shares are as the DFT code divides it among the atoms, and another division would give other shares.", "zero_of_the_shifts": "The blank only adds HfO₂ to HfO₂, which should shift nothing, yet its vacuum step lies 0.26 ± 0.05 V from that of the stack with no layer, for an unknown cause. So the zero of these shifts is unsure by about that much, and those from the blank were mostly more negative than the measured ones.", "threshold_shift_of_all_cells_V": {"mean": -0.288, "standard_error": 0.073, "cells": 123, "mean_from_the_stack_with_no_layer": -0.022}, "left_out_of_the_mean_because": "the gap was under 0.2 eV", "r2SCAN": {"vacuum_step_hafnia_less_silica_eV": -1.528, "slab_gap_eV": 0.078, "highest_filled_state_shares": {"Si": 0.01, "O": 0.94, "Hf": 0.03, "Sn": 0.02, "Sr": 0.0}, "lowest_empty_state_shares": {"Si": 0.0, "O": 0.96, "Hf": 0.03, "Sn": 0.0, "Sr": 0.0}, "threshold_shift_V": 0.11, "largest_force_left_eV_per_angstrom": 0.109, "dopants": {"Sn": {"effective_coordination_number": 4.78, "oxygen_bond_angstrom": 2.049, "share_of_its_oxygens_on_Si": 0.38, "share_of_its_oxygens_on_Hf": 0.54}, "Sr": {"effective_coordination_number": 6.4, "oxygen_bond_angstrom": 2.587, "share_of_its_oxygens_on_Si": 0.21, "share_of_its_oxygens_on_Hf": 0.64}}, "Si_O_Si_bridges": 42, "oxygens_on_one_Si": 12, "O_O_bonds": 0}, "structure_from_the_learned_potentials": {"cell_angstrom": [10.5, 10.5, 29.0], "elements": "Si O O Si Si Si Si O O Si Si O Si O O O O O O Si O O Si O O O O Si O Si O Si O O O O O O Si O O O Si O Si O Si Si O Si O Si Si O O Si O O O O O O O Si O Si O O O O O O O O O Hf Hf Hf O O O Hf O Hf O Hf O Hf Hf Hf O O O Hf O O Hf Hf O O Hf Hf O O O Hf O O Hf O O Hf O O O O O Hf Hf O O Hf O O Hf O O Hf Hf O O O O O O O O O O O Hf O O O Sn O O O Sn O Sn O Sn O O Sn O O Sr Sn O O Sr O O O", "tags": "0001100000110101011101100110010111110111010011111000110111100100101010101212122222122221221121121121212111221112112121221122122221112112112111221111111111111111111111", "positions_angstrom": [[0.76, 0.581, 5.799], [4.452, 4.374, 7.965], [8.65, 3.185, 6.688], [6.075, 6.943, 10.469], [9.841, 4.223, 10.567], [4.683, 7.5, 6.498], [5.706, 1.906, 5.891], [0.191, 9.733, 6.506], [2.17, 0.05, 5.146], [8.631, 1.666, 6.099], [7.08, 7.986, 12.962], [2.038, 8.364, 9.711], [9.533, 9.768, 7.648], [10.278, 1.518, 13.384], [4.379, 6.017, 5.885], [0.904, 3.908, 10.866], [1.183, 1.844, 6.724], [1.189, 10.409, 11.141], [9.028, 3.149, 11.565], [6.556, 0.439, 13.209], [5.341, 3.475, 5.627], [5.461, 9.99, 9.335], [9.642, 6.401, 16.574], [3.704, 10.429, 7.401], [3.813, 7.754, 7.854], [3.731, 10.166, 11.577], [9.498, 5.698, 11.125], [9.352, 4.511, 7.292], [2.787, 3.875, 5.988], [2.36, 3.64, 11.553], [4.206, 8.718, 5.508], [9.028, 2.49, 13.118], [10.287, 9.719, 9.09], [3.244, 5.892, 15.142], [7.329, 9.506, 13.534], [6.178, 0.63, 11.643], [7.197, 1.58, 5.348], [6.612, 8.166, 11.408], [3.196, 4.406, 9.018], [4.482, 7.238, 10.246], [8.646, 0.603, 7.341], [3.57, 3.98, 10.504], [1.56, 3.396, 6.935], [2.054, 3.38, 8.481], [3.199, 7.342, 9.271], [2.669, 4.695, 12.728], [9.881, 6.868, 12.181], [2.385, 0.469, 12.081], [0.449, 6.42, 13.296], [7.62, 7.162, 7.647], [9.89, 1.242, 5.106], [4.726, 0.668, 8.431], [4.938, 0.252, 10.716], [2.502, 2.081, 11.912], [8.622, 8.436, 7.644], [0.717, 9.126, 10.299], [7.0, 6.862, 9.124], [4.25, 1.455, 9.765], [6.184, 5.571, 11.305], [9.582, 4.357, 8.888], [0.354, 4.46, 6.656], [10.398, 8.114, 11.261], [4.675, 0.869, 5.172], [4.265, 4.461, 6.34], [7.662, 1.598, 13.465], [3.661, 10.243, 5.776], [2.526, 5.884, 9.06], [8.454, 5.859, 7.063], [8.534, 7.279, 12.992], [5.608, 1.663, 7.508], [5.259, 0.4, 14.135], [6.298, 7.531, 6.76], [5.012, 3.449, 18.38], [6.515, 1.645, 23.892], [7.489, 8.713, 20.048], [5.077, 1.644, 22.366], [6.116, 1.614, 18.427], [10.332, 5.139, 22.362], [6.189, 10.393, 22.079], [8.96, 5.138, 23.83], [3.663, 6.899, 21.887], [10.327, 1.643, 22.363], [2.313, 5.178, 20.069], [5.075, 8.645, 22.372], [3.661, 10.397, 21.884], [7.662, 10.392, 23.464], [8.922, 3.384, 21.879], [3.224, 7.062, 19.8], [7.665, 6.892, 23.464], [7.666, 3.389, 23.462], [1.968, 10.408, 18.179], [1.811, 6.982, 18.168], [3.704, 8.649, 23.844], [0.939, 5.162, 18.606], [10.101, 3.539, 18.235], [8.915, 6.894, 21.88], [3.321, 10.406, 19.782], [8.758, 10.319, 19.718], [1.263, 8.644, 23.891], [10.105, 5.118, 20.283], [2.412, 6.894, 23.469], [8.698, 3.352, 19.714], [6.198, 3.392, 22.071], [10.137, 1.651, 20.133], [9.992, 10.432, 18.152], [3.478, 3.413, 19.755], [0.949, 3.391, 22.071], [6.521, 5.14, 23.892], [0.781, 1.596, 18.402], [4.829, 8.687, 20.241], [3.062, 8.705, 16.148], [2.414, 3.391, 23.465], [7.671, 3.014, 17.732], [2.308, 8.738, 20.172], [0.942, 6.893, 22.078], [4.529, 7.136, 18.227], [0.94, 10.395, 22.078], [8.641, 6.972, 19.812], [2.41, 10.395, 23.468], [8.956, 8.644, 23.835], [4.676, 10.406, 18.219], [6.035, 8.733, 18.569], [3.705, 1.644, 23.84], [3.67, 3.39, 21.883], [4.439, 0.024, 15.943], [6.19, 6.894, 22.081], [1.269, 5.141, 23.891], [10.326, 8.644, 22.364], [5.081, 5.141, 22.368], [7.533, 4.994, 19.764], [7.593, 1.651, 19.93], [9.937, 8.566, 20.241], [8.912, 10.394, 21.877], [4.813, 5.265, 20.183], [4.823, 1.634, 20.196], [6.516, 8.643, 23.894], [2.281, 1.703, 19.893], [5.63, 1.533, 16.477], [1.263, 1.647, 23.893], [7.305, 10.338, 18.122], [1.247, 8.907, 17.051], [1.75, 3.307, 14.849], [3.709, 5.142, 23.836], [8.955, 1.638, 23.837], [4.445, 7.154, 16.131], [5.97, 7.116, 13.797], [8.977, 3.655, 14.264], [2.875, 1.229, 16.045], [1.547, 5.195, 14.364], [8.388, 5.456, 16.208], [5.99, 5.328, 18.454], [5.702, 8.743, 16.363], [9.065, 3.553, 16.298], [2.272, 0.178, 13.63], [10.261, 1.916, 16.337], [1.188, 1.338, 14.854], [5.451, 5.417, 16.517], [0.592, 10.057, 15.628], [8.678, 10.1, 15.937], [5.523, 5.144, 13.163], [2.166, 3.507, 18.111], [9.744, 6.387, 18.212], [3.934, 3.446, 16.078], [9.898, 7.934, 16.223], [0.432, 5.391, 16.194], [7.137, 7.02, 18.321]]}, "structure_after_r2SCAN": {"cell_angstrom": [10.5, 10.5, 29.0], "elements": "Si O O Si Si Si Si O O Si Si O Si O O O O O O Si O O Si O O O O Si O Si O Si O O O O O O Si O O O Si O Si O Si Si O Si O Si Si O O Si O O O O O O O Si O Si O O O O O O O O O Hf Hf Hf O O O Hf O Hf O Hf O Hf Hf Hf O O O Hf O O Hf Hf O O Hf Hf O O O Hf O O Hf O O Hf O O O O O Hf Hf O O Hf O O Hf O O Hf Hf O O O O O O O O O O O Hf O O O Sn O O O Sn O Sn O Sn O O Sn O O Sr Sn O O Sr O O O", "tags": "0001100000110101011101100110010111110111010011111000110111100100101010101212122222122221221121121121212111221112112121221122122221112112112111221111111111111111111111", "positions_angstrom": [[0.76, 0.581, 5.799], [4.452, 4.374, 7.965], [8.65, 3.185, 6.688], [6.057, 7.04, 10.454], [9.887, 4.363, 10.522], [4.683, 7.5, 6.498], [5.706, 1.906, 5.891], [0.191, 9.733, 6.506], [2.17, 0.05, 5.146], [8.631, 1.666, 6.099], [7.08, 8.172, 12.903], [2.026, 8.384, 9.727], [9.533, 9.768, 7.648], [10.4, 1.858, 13.28], [4.379, 6.017, 5.885], [0.941, 4.031, 10.893], [1.183, 1.844, 6.724], [1.309, 10.54, 11.062], [9.017, 3.336, 11.488], [6.661, 0.64, 13.08], [5.341, 3.475, 5.627], [5.48, 10.01, 9.34], [9.896, 6.852, 16.326], [3.704, 10.429, 7.401], [3.813, 7.754, 7.854], [3.837, 10.278, 11.639], [9.588, 5.868, 11.047], [9.352, 4.511, 7.292], [2.787, 3.875, 5.988], [2.414, 3.769, 11.523], [4.206, 8.718, 5.508], [9.08, 2.727, 13.022], [10.301, 9.796, 9.079], [3.482, 6.297, 14.881], [7.378, 9.691, 13.441], [6.285, 0.802, 11.522], [7.197, 1.58, 5.348], [6.557, 8.308, 11.373], [3.191, 4.425, 8.989], [4.456, 7.275, 10.255], [8.646, 0.603, 7.341], [3.622, 4.022, 10.466], [1.56, 3.396, 6.935], [2.054, 3.38, 8.481], [3.182, 7.362, 9.262], [2.788, 4.896, 12.631], [9.872, 7.047, 12.119], [2.467, 0.595, 12.042], [0.456, 6.668, 13.249], [7.62, 7.162, 7.647], [9.89, 1.242, 5.106], [4.726, 0.668, 8.431], [5.0, 0.33, 10.692], [2.568, 2.227, 11.965], [8.622, 8.436, 7.644], [0.752, 9.246, 10.272], [6.999, 6.894, 9.135], [4.238, 1.478, 9.749], [6.211, 5.721, 11.371], [9.582, 4.357, 8.888], [0.354, 4.46, 6.656], [10.364, 8.345, 11.283], [4.675, 0.869, 5.172], [4.265, 4.461, 6.34], [7.809, 1.728, 13.392], [3.661, 10.243, 5.776], [2.512, 5.9, 9.059], [8.454, 5.859, 7.063], [8.492, 7.389, 12.924], [5.608, 1.663, 7.508], [5.351, 0.713, 13.982], [6.298, 7.531, 6.76], [5.144, 3.944, 18.203], [6.666, 2.165, 23.677], [7.645, 9.176, 19.869], [5.228, 2.164, 22.151], [6.25, 2.103, 18.23], [10.483, 5.659, 22.147], [6.34, 10.913, 21.864], [9.11, 5.658, 23.615], [3.814, 7.419, 21.672], [10.478, 2.163, 22.148], [2.461, 5.664, 19.855], [5.225, 9.165, 22.157], [3.812, 10.917, 21.669], [7.813, 10.912, 23.249], [9.072, 3.904, 21.664], [3.436, 7.48, 19.567], [7.816, 7.412, 23.25], [7.816, 3.909, 23.247], [2.07, 10.767, 18.004], [1.987, 7.505, 18.033], [3.854, 9.169, 23.629], [1.088, 5.643, 18.389], [10.22, 4.04, 18.002], [9.066, 7.414, 21.665], [3.482, 10.933, 19.574], [8.85, 10.859, 19.543], [1.414, 9.164, 23.676], [10.232, 5.639, 20.049], [2.563, 7.414, 23.254], [8.848, 3.848, 19.531], [6.349, 3.912, 21.856], [10.274, 2.192, 19.915], [10.072, 11.0, 17.977], [3.601, 3.9, 19.552], [1.099, 3.911, 21.856], [6.671, 5.66, 23.677], [0.903, 2.071, 18.174], [4.96, 9.17, 20.015], [3.296, 9.079, 15.895], [2.565, 3.911, 23.25], [7.77, 3.503, 17.552], [2.488, 9.218, 19.998], [1.092, 7.413, 21.863], [4.71, 7.586, 17.953], [1.09, 10.915, 21.863], [8.788, 7.392, 19.577], [2.561, 10.915, 23.253], [9.106, 9.164, 23.62], [4.808, 10.858, 18.007], [6.196, 9.196, 18.338], [3.856, 2.164, 23.626], [3.821, 3.91, 21.668], [4.587, 0.45, 15.798], [6.341, 7.414, 21.866], [1.419, 5.661, 23.676], [10.477, 9.164, 22.149], [5.232, 5.661, 22.153], [7.674, 5.495, 19.548], [7.707, 2.167, 19.753], [10.082, 9.106, 19.99], [9.062, 10.914, 21.662], [4.953, 5.806, 19.952], [4.94, 2.107, 19.969], [6.666, 9.163, 23.68], [2.413, 2.178, 19.636], [5.756, 2.006, 16.283], [1.413, 2.167, 23.678], [7.429, 10.832, 17.945], [1.515, 9.246, 16.782], [1.796, 3.719, 14.788], [3.86, 5.662, 23.622], [9.106, 2.158, 23.622], [4.788, 7.572, 15.762], [5.926, 7.396, 13.811], [8.912, 3.901, 14.141], [2.988, 1.649, 15.932], [1.744, 5.596, 14.221], [8.68, 5.894, 15.914], [6.131, 5.813, 18.235], [5.926, 9.222, 16.172], [9.132, 3.95, 16.122], [2.302, 0.344, 13.603], [10.413, 2.361, 16.172], [1.338, 1.749, 14.683], [5.7, 5.836, 16.287], [0.715, 10.546, 15.557], [8.81, 10.496, 15.72], [5.493, 5.299, 13.167], [2.31, 4.007, 17.904], [9.913, 6.899, 17.968], [4.073, 3.882, 15.946], [10.139, 8.382, 15.958], [0.77, 5.947, 16.07], [7.312, 7.496, 18.096]]}, "run_times": ["melt and quench of 2 cells with the learned potential PET-MAD, 64 runs (166 atoms): 2,169 to 5,450 s each on 4 vCPUs (AMD EPYC, Intel Xeon).", "r²SCAN relaxation, 127 runs (166 atoms): 110 to 1,096 s each on 16 vCPUs (AMD EPYC, Intel Xeon).", "HSE06 single point, 4 runs (166 atoms): 696 to 1,161 s each on 16 vCPUs (Intel Xeon)."]}